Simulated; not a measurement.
{"formula": "Ba3O2S", "space_group": "P-3m1", "property": "orbital make-up of the electronic states", "method": {"name": "r²SCAN, with Löwdin's projections of the states", "program": "our DFT code", "known_error": "In our tests on 61 crystals, our DFT code and VASP agreed within 0.05 eV on a centre and 1 point on a share nine times in ten, but another choice of orbitals often changes a share by 10 to 60% of itself, and typically moves a centre by 0.1 eV, or by 0.3 for an early metal's d and 0.7 for a metal's p."}, "notes": ["Our DFT code projects the states on free atoms' orbitals, made orthogonal by Löwdin's method, and our own script averages over energy, so counts and shares are approximate.", "A shell's centre is the mean energy of the middle 80% of its filled states, over all its element's atoms, and its marks are the means around their 10% and 90% points. Its count includes its share of the bonds, so a formally empty shell has one too.", "What a shell has below the lowest energy that is counted, as in the 2s bands of N, O and F, is left out, so its count can be short.", "Energies are from the valence-band top, and states are counted down to −12 eV, or −17 for Ba 5p. A shell may have gaps between its marks, so its centre is a mean and needn't be a level. Weight in a distant band can pull a mark far out, and the centre too.", "The shares of the highest filled and the lowest empty state are means over any states that are degenerate with them. Those within 0.3 eV can differ, since a flatter band nearby can outweigh that state.", "The rest of the states lies in shells that aren't named, such as most elements' outer s, or in no orbital, as between the atoms. Most metals' empty p shells aren't projected on, so their neighbours' counts and shares take in part of that weight.", "The empty d shell of Ba is projected on for the shares, and not for the counts.", "The d shell of Ba is wide enough to take in part of the neighbours' states, so its weight in the filled states can be too high.", "These states are calculated without spin–orbit coupling, which would split Ba 5p.", "The remaining notes are on the crystal's structure and ground state.", "The gap in r²SCAN is typically 20 to 30% too narrow, by our tests."], "values": {"filled_shells": {"Ba 5p": {"electrons_per_atom": 6.0, "centre_eV": -11.44, "lower_mark_eV": -12.2, "upper_mark_eV": -10.8}, "O 2p": {"electrons_per_atom": 5.4, "centre_eV": -1.01, "lower_mark_eV": -1.6, "upper_mark_eV": -0.5}, "S 3p": {"electrons_per_atom": 5.5, "centre_eV": -0.78, "lower_mark_eV": -1.6, "upper_mark_eV": -0.2}}, "shares_within_0.3_eV_of_the_valence_band_top_percent": {"S 3p": 71, "O 2p": 16, "Ba 5d": 9, "the rest": 4}, "shares_within_0.3_eV_of_the_conduction_band_bottom_percent": {"Ba 5d": 96, "O 2p": 1, "S 3p": 1, "the rest": 2}, "shares_of_the_highest_filled_state_percent": {"S 3p": 76, "O 2p": 16, "Ba 5d": 5, "the rest": 3}, "shares_of_the_lowest_empty_state_percent": {"Ba 5d": 98, "the rest": 1}}, "structure": {"cell": {"a": 4.107, "c": 10.147}, "sites": [["Ba", "1a", 0, 0, 0], ["Ba", "2d", "1/3", "2/3", 0.3024], ["O", "2d", "1/3", "2/3", 0.8487], ["S", "1b", 0, 0, 0.5]], "relaxed_in": "r²SCAN", "starting_structure": "a calculated one from the Open Quantum Materials Database"}, "ground_state": {"method": "r²SCAN", "program": "our DFT code", "energy_above_hull_meV_per_atom": 76, "magnetic_order": "none"}, "notes_on_the_results": {"notes": ["The highest energy at which Ba 5p holds most of the states is −11.07 eV, and the next band begins 1.20 eV above that."]}, "run_times": {"this_property": ["Our DFT code, r²SCAN single point with density of states, 2 runs (6 atoms, 147 k-points, 1,536-point k-mesh for the density of states): 6 to 7 s each on 16 vCPUs (AMD EPYC).", "Of these, the runs added for the analysis of the shells (methods run: r²SCAN) used 1.9 vCPU-minutes.", "Of these, the runs added for the analysis of the band edges (methods run: r²SCAN) used 96 vCPU-seconds.", "A calculation may also rest on runs that weren't added for it."]}}